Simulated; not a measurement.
{"formula": "Mn2NiSi", "space_group": "I-4m2", "property": "plasma frequency and Fermi velocity", "method": {"name": "r²SCAN", "program": "The DFT code and BoltzTraP2 26.3.1", "known_error": "In our tests on 28 metals, its plasma frequencies missed the measured ones by 13% in the median and were mostly too high, most of all in the magnets Fe and FeSn, at 1.7 and 2.6 times the measured."}, "notes": ["BoltzTraP2 interpolated the bands from 380 irreducible k-points. The sums over the Fermi surface are at 300 K, without spin–orbit coupling. The plasma frequency is Drude's, unscreened. All electrons are taken to have one mean free path λ, which isn't calculated. Correlations that make electrons heavier are left out.", "These are the figures of the magnetic order that is given, and can change much with that order.", "The remaining notes are on the crystal's structure and ground state.", "r²SCAN can give a metal moments that are too large, or that the real one lacks, and can choose the wrong order.", "r²SCAN's large moments on Mn made several metals' volumes over 5% too large in our tests."], "structure": {"cell": {"a": 3.805, "c": 6.662}, "sites": [["Mn", "2a", 0, 0, 0], ["Mn", "2c", 0, 0.5, 0.25], ["Ni", "2b", 0, 0, 0.5], ["Si", "2d", 0, 0.5, 0.75]], "relaxed_in": "r²SCAN", "starting_structure": "a calculated one from the Alexandria database"}, "values": {"plasma_frequency_eV": 2.9, "rms_fermi_velocity_1e5_m_per_s": 2.93, "resistivity_times_mean_free_path_1e-16_ohm_m2": 18.9, "lowest_plasma_frequency_eV": 2.72, "highest_plasma_frequency_eV": 2.98, "resistivity_times_mean_free_path_along_best_axis_1e-16_ohm_m2": 17.7, "resistivity_times_mean_free_path_along_worst_axis_1e-16_ohm_m2": 22.0, "spin_polarisation_of_current_percent": 18}, "ground_state": {"method": "r²SCAN", "program": "dft", "energy_above_hull_meV_per_atom": 117, "magnetic_order": "ferrimagnetic"}, "notes_on_the_results": {"notes": ["The plasma frequency is 2.98 eV in the ab plane and 2.72 along c, with a root mean square of 2.90.", "The resistivity times λ is 17.7 × 10⁻¹⁶ Ω m² in the ab plane and 22.0 along c, with a harmonic mean of 18.9.", "The mean plasma frequency is 2.23 eV for the majority spin and 1.85 eV for the minority spin, which add in squares. In these sums the two spins have 0.18 and 0.28 states per eV and atom, with root-mean-square velocities of 3.62 and 2.39 × 10⁵ m/s. With one relaxation time, the current's spin polarisation is 18%, in favour of the majority spin."]}, "run_times": {"this_property": ["r²SCAN single point with band energies, 3 runs (4 atoms, 4,608 k-points, spin-polarised): from 12 s (bands at 380 k-points) to 19 s (bands at 320 k-points) on 16 vCPUs (AMD EPYC), summing to 44 s.", "BoltzTraP2, band interpolation and Boltzmann transport, 2 runs (4 atoms): 14 s (9 bands, 163 irreducible k-points) and 15 s (8 bands, 380 irreducible k-points) on 4 vCPUs (AMD EPYC).", "Together these used 14 vCPU-minutes."]}}